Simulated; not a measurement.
{"subject": "Diffusion of one Ru adatom on Co(0001) under 3% of biaxial compression", "series": ["Adatoms on Co(0001) under 3% of biaxial compression, in which the adatom changes", "Ru adatoms on Co(0001), under strain, in which the biaxial strain changes"], "substrate": "The cell has Co₆₄ and one adatom, in 9.76 × 9.76 Å at 60°, and is 22.0 Å high. It was cut from the hcp crystal (a = 2.516 Å in RPBE, and r²SCAN+rVV10's c/a of 1.626), with close-packed rows along x, and its lowest 32 atoms are held. In RPBE the slab's moments of over 0.3 μB are all parallel. The clean slab was relaxed in each semilocal method, also from one random shake, which found nothing lower by over 0.02 eV. No other reconstruction was tried, whatever the real face does.", "method": {"RPBE": "Plane-wave PAW in the DFT code, with a cutoff of 420 eV (the middle of a smooth one), 3 × 3 k-points centred on Γ, Gaussian smearing of 0.15 eV extrapolated to zero, and a dipole correction. Spin is collinear, with a free moment. Each site and saddle is converged to 0.03 eV/Å on DFT's own forces, and each saddle's DFT curvature along its path is negative or nearly zero, unless a doubt says otherwise. Forces had an SCF tolerance of 1e-6 eV an atom, which is looser than the default. Each energy had the default, and the program's search for lower electronic states. In a magnetic slab that search keeps the order of the slab's moments.", "r²SCAN+rVV10": "Converged in the same way at its own lattice constant (-2.1%), with a cutoff of 510 eV. Its points began at RPBE's, and it had no search of its own for other sites or paths.", "search": "The learned potential PET-OMat-S v1.0.0, corrected to this case's 12 RPBE points, proposed the structures. From 6 unlike places it found 2 sites and traced 2 paths between sites, and 4 exchanges with one surface atom, of which DFT followed the lowest if it came within about 0.6 eV of the hops. Every energy here is DFT's, but which sites a saddle joins, and the stability of each point in other directions, rest on that corrected potential. An exchange that DFT didn't follow can still end far below the adatom's lowest site.", "left_out": "The energies have no zero-point or thermal part, and no spin–orbit coupling. The cell is neutral, and the surface has no defects but those named."}, "known_errors": ["No measurement on a strained, capped, alloyed or partly covered metal was compared. Against 87 measured barriers on flat faces, mostly of metals, r²SCAN+rVV10's median error is 26% (0.08 eV), more often too high than too low, which misses our mark of 20%. Between cases that share an adatom or a substrate and differ by over 0.1 eV, it has the right order in 169 of 186 pairs, with a mean error of 47% of the mean difference. The measurements have errors too, and those of different laboratories sometimes differ severalfold. On the 67 that all three have, the median errors are 25% in r²SCAN+rVV10, 26% in PBEsol and 19% in RPBE.", "Against 26 measured adsorption energies of metal atoms, nearly all on metals, r²SCAN+rVV10's median error is 26% (0.53 eV; always guessing the measured median gives 15%), and it binds too strongly in 21. That misses our mark of 10%.", "A harder search from other starts, begun on another potential, was made for 24 random cases of this sort. It changed none of 31 barriers by over 0.03 eV, and 2 more had a value in only one of the searches. Rearranged structures are only met by chance, and it met one over 0.1 eV below the usual search's lowest in 1 of those cases. In one its lowest site was 1.6 eV (20%) higher.", "In 15 random cases on flat metals, two more layers with a finer k-mesh and more vacuum changed barriers by a mean of 0.01 eV (2% of their mean size) and at most 0.03 eV, and adsorption energies by a mean of 0.04 eV (1% or less of their mean size) and at most 0.14 eV. In 1 case the larger cell gave no barrier. In one more the two cells' lowest sites were unlike structures, 2.8 eV apart.", "In 11 random cases on flat metals, a wider cell changed barriers by a mean of 0.01 eV (3% of their mean size) and at most 0.07 eV, and adsorption energies by a mean of 0.04 eV (1% of their mean size) and at most 0.11 eV. In one more the two cells' lowest sites were unlike structures, 1.1 eV apart."], "meanings": "An adsorption energy is from the clean slab and the free atom, and is negative where the atom binds. A barrier for hopping is the highest saddle on the lowest route that was found from the adatom's lowest site to a copy of it, less that site's energy. A structure counts as rearranged, and not as a site, if an atom of the slab has left its place, or if the adatom lies over 2 Å below where it would touch the slab from above (by covalent radii).", "energies_eV": {"barrier for hopping, in the easiest direction": {"RPBE": 0.099, "r²SCAN+rVV10": 0.033}, "adsorption energy": {"RPBE": -4.122, "r²SCAN+rVV10": -4.854}}, "rates_per_second": {"about": "At 25, 100, 250 and 400 °C, for crossing one copy of that saddle from the site that its barrier counts from, by transition-state theory with no tunnelling or recrossing. Every method takes RPBE's prefactors, which treat the adatom alone, on a held slab, as a quantum harmonic oscillator. The prefactors haven't been checked against measurements, and an error of 0.1 eV in a barrier changes a rate 49-fold at 25 °C and 5.6-fold at 400 °C.", "hopping, in the easiest direction": {"prefactor": "2.0e12, 2.0e12, 2.0e12, 2.0e12 (from vibrations of 2.5, 2.5 and 5.8 THz at the site, and 3.3 and 5.8 THz across the saddle)", "RPBE": "4.2e10, 9.0e10, 2.2e11, 3.6e11", "r²SCAN+rVV10": "5.4e11, 7.0e11, 9.4e11, 1.1e12"}}, "routes_in_RPBE": {"barrier for hopping, in the easiest direction": "Routes of this height span the whole plane. On the corrected potential one of them has 2 moves, of 1.4 and 1.4 Å, and advances by (1.2, -2.1) Å."}, "sites_and_saddles_in_RPBE": {"lowest site": {"place": "an hcp hollow (above an atom of the second layer)", "nearest_neighbours_A": "3 Co at 2.36", "height_over_the_clean_slab's_outermost_atom_A": 1.87, "most_displaced_atom_of_the_slab": "Co, by 0.06 Å", "adatom's_Bader_charge_e": -0.06, "adatom's_Hirshfeld_moment_muB_along_the_top_layer's": 2.1, "change_in_the_work_function_eV": -0.58, "atoms_around_the_adatom_A": "Ru 0.00 0.00 0.00; Co -1.27 -0.73 -1.85; Co 0.00 1.47 -1.85; Co 1.27 -0.73 -1.85; Co -2.43 1.40 -1.84; Co 0.00 -2.81 -1.84; Co 2.43 1.40 -1.84; Co 0.00 0.00 -3.86; Co -2.45 -2.82 -1.88; Co -3.67 -0.71 -1.88; Co -1.22 3.53 -1.88; Co 1.22 3.53 -1.88; Co 2.45 -2.82 -1.88; Co 3.67 -0.71 -1.88"}, "saddle of the hop": {"energy_over_the_lowest_site_eV": 0.099, "place": "a bridge", "nearest_neighbours_A": "2 Co at 2.32, 1 Co at 2.59", "height_over_the_clean_slab's_outermost_atom_A": 1.87, "most_displaced_atom_of_the_slab": "Co, by 0.14 Å", "adatom's_Bader_charge_e": -0.07, "adatom's_Hirshfeld_moment_muB_along_the_top_layer's": 2.12, "change_in_the_work_function_eV": -0.58, "adatom's_rough_share_of_the_motion_along_the_path": 0.93, "atoms_around_the_adatom_A": "Ru 0.00 0.00 0.00; Co 0.80 1.04 -1.91; Co -0.51 -1.21 -1.91; Co -1.67 0.96 -1.73; Co 1.94 -1.12 -1.75; Co -0.48 3.10 -1.85; Co -2.92 -1.14 -1.85; Co 3.20 0.98 -1.87; Co 0.75 -3.26 -1.87; Co 0.75 -0.44 -3.87; Co 1.98 3.10 -1.88; Co -1.70 -3.26 -1.88"}, "other site 1": {"energy_over_the_lowest_site_eV": 0.064, "place": "an fcc hollow (above no atom of the second layer)", "nearest_neighbours_A": "3 Co at 2.37", "height_over_the_clean_slab's_outermost_atom_A": 1.89, "most_displaced_atom_of_the_slab": "Co, by 0.06 Å", "adatom's_Bader_charge_e": -0.06, "adatom's_Hirshfeld_moment_muB_along_the_top_layer's": 2.14, "change_in_the_work_function_eV": -0.6, "atoms_around_the_adatom_A": "Ru 0.00 0.00 0.00; Co -1.26 0.73 -1.87; Co 1.26 0.73 -1.87; Co 0.00 -1.46 -1.87; Co 0.00 2.82 -1.85; Co -2.44 -1.41 -1.85; Co 2.44 -1.41 -1.85; Co -1.22 -0.70 -3.89; Co 0.00 1.41 -3.89; Co 1.22 -0.70 -3.89; Co -2.44 2.82 -1.90; Co -3.67 0.70 -1.90; Co 2.44 2.82 -1.90; Co 3.67 0.70 -1.90; Co -1.22 -3.53 -1.90; Co 1.22 -3.53 -1.90"}}, "clean_surface": {"work_function_eV": {"RPBE": 4.9, "r²SCAN+rVV10": 5.22}, "top_layer's_d_band_centre_from_the_Fermi_level_eV": {"RPBE": {"Co": -1.43}}, "largest_Hirshfeld_moment_of_an_atom_muB": {"RPBE": 1.69, "r²SCAN+rVV10": 1.81}}, "free_atom": {"moment_muB": {"RPBE": 4.0, "r²SCAN+rVV10": 4.0}}, "run_times": ["r²SCAN+rVV10 relaxation of a bulk metal in the DFT code (2 atoms): 14 s on 8 vCPUs (AMD EPYC).", "r²SCAN+rVV10 relaxation of a clean slab (64 atoms): 282 s on 16 vCPUs (AMD EPYC).", "RPBE relaxation of a bulk metal in the DFT code (2 atoms): 13 s on 8 vCPUs (AMD EPYC).", "RPBE relaxation of a clean slab, 2 runs (64 atoms): 45 to 402 s each on 16 vCPUs (Intel Xeon, Intel Xeon 6975P-C).", "search for sites and paths on the learned potential PET-OMat-S v1.0.0 (65 atoms): 123 s on 8 vCPUs (AMD EPYC).", "RPBE single points that steer the search in the DFT code, 3 runs (65 atoms): 45 to 325 s each on 16 vCPUs (AMD EPYC, AMD EPYC 9755, Intel Xeon).", "search for sites and paths on the learned potential PET-OMat-S v1.0.0, corrected to the DFT points so far, 2 runs (65 atoms): 116 to 175 s each on 8 vCPUs (AMD EPYC).", "RPBE points that settle a minimum, and its search for lower states, in the DFT code, 2 runs (65 atoms): 273 to 405 s each on 16 vCPUs (AMD EPYC 9755, Intel Xeon 6975P-C).", "RPBE points that settle a saddle, and its search for lower states, in the DFT code (65 atoms): 248 s on 16 vCPUs (AMD EPYC).", "RPBE single point of a clean slab, with the search for lower states, in the DFT code (64 atoms): 152 s on 16 vCPUs (AMD EPYC).", "RPBE states of a free atom in the DFT code (1 atoms): 16 s on 8 vCPUs (AMD EPYC).", "RPBE single points for the adatom's vibrations in the DFT code, 2 runs (65 atoms): 249 to 339 s each on 16 vCPUs (AMD EPYC, Intel Xeon).", "r²SCAN+rVV10 single point of a clean slab, with the search for lower states, in the DFT code (64 atoms): 862 s on 16 vCPUs (Intel Xeon).", "r²SCAN+rVV10 states of a free atom in the DFT code (1 atoms): 43 s on 8 vCPUs (AMD EPYC).", "r²SCAN+rVV10 points that settle a minimum, and its search for lower states, in the DFT code, 2 runs (65 atoms): 460 to 973 s each on 16 vCPUs (Intel Xeon).", "r²SCAN+rVV10 points that settle a saddle, and its search for lower states, in the DFT code (65 atoms): 619 s on 16 vCPUs (AMD EPYC)."]}